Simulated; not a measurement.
{"formula": "Ge2ON2", "space_group": "Cmc2_1", "property": "point defect", "of": {"defect": "O vacancy"}, "method": {"name": "r²SCAN supercell at one k-point, searched from several starting structures in PBEsol, corrected for its size, and set against HSE06's band edges", "program": "VASP 6.6.1, with our DFT code for the band edges and the permittivity, and pydefect 0.10.1 for the correction", "known_error": "Seven anion vacancies' levels were 0.6 eV from measured ones on average; formation energies were 0.5 eV off for Schottky and Frenkel pairs, nearly all in halides, and a like calculation of neutral oxygen vacancies was 0.8 eV off."}, "notes": ["Charges from +2 to −2 were calculated, in a supercell of 60 atoms whose images lie 9.8 Å apart. There, at one mean-value k-point, away from Γ, VASP relaxed 13 defect structures with PBEsol, and then, with r²SCAN, the best at each charge that the defect held. A relaxation stops, often at its first step in the second functional, once it is predicted to gain under 4 meV more in the first or 8 meV in the second, and that gain is counted. One that runs out of steps may have up to 50 meV left. The size correction (after Kumagai and Oba) uses a static permittivity of 6.6 to 7.6 by axis.", "The remaining notes are on the crystal's structure and ground state.", "The gap in r²SCAN is typically 20 to 30% too narrow, by our tests."], "caution": "Some of these results are doubtful; see the notes after them.", "values": {"host_band_gap_eV": 4.43, "stable_charges": [2, 0, -1], "transition_levels": [{"charges": "+2/0", "above_valence_band_eV": 1.09, "below_conduction_band_eV": 3.35}, {"charges": "0/-1", "above_valence_band_eV": 4.25, "below_conduction_band_eV": 0.18}], "formation_energy_with_fermi_level_at_valence_band_top_eV": {"+2": -1.48, "+1": -0.06, "0": 0.69, "-1": 4.95, "-2": 9.66}, "formation_energy_with_fermi_level_in_mid_gap_eV": 0.69, "growth_for_these_energies": {"chemical_potentials_from_elements_at_0_K_eV": {"O": -2.73}, "in_equilibrium_with": ["elemental Ge", "solid Ge₃N₄ from the Materials Project", "solid GeO₂ from the Materials Project"]}, "unpaired_electrons": {"+2": 0, "0": 0, "-1": 1}, "capture_of_a_carrier": {"charge_before": 2, "captures": "electron", "zero_phonon_line_eV": 3.02, "relaxation_energy_eV": 2.08, "mean_phonon_energy_meV": 31, "huang_rhys_factor": 68.0, "classical_barrier_to_nonradiative_capture_eV": 0.11, "emission_peak_if_radiative_eV": 0.94, "emission_width_at_300_K_eV": 0.82}}, "structure": {"cell": {"a": 9.33, "b": 5.775, "c": 5.124}, "sites": [["Ge", "8b", 0.1751, 0.1542, 0], ["O", "4a", 0, 0.2404, 0.0817], ["N", "8b", 0.2083, 0.1283, 0.6508]], "relaxed_in": "r²SCAN", "starting_structure": "a measured one from the Crystallography Open Database"}, "ground_state": {"method": "r²SCAN", "program": "our DFT code", "energy_above_hull_meV_per_atom": 4, "magnetic_order": "none"}, "notes_on_the_results": {"notes": ["Aligned by the mean electrostatic potential, HSE06's valence-band top lies 0.64 eV below r²SCAN's, and its conduction-band bottom 0.34 eV above r²SCAN's, whose gap is 3.45 eV with the supercell's settings. Unless it is said below, a deep level stays put while those edges move, so its depth changes by that edge's shift.", "The level (+2/0) takes more than one electron at once (negative U), and there the charge +1 lies 0.33 eV higher.", "At a charge of +2, its 2 nearest Ge (at first 1.76 Å away) move about 0.55 Å outwards. At a charge of 0, its 2 nearest Ge (at first 1.76 Å away) move about 0.25 Å inwards. At a charge of −1, with one unpaired electron and 50% of the atoms' spin on two Ge, its 2 nearest Ge (at first 1.76 Å away) move about 0.25 Å inwards.", "By these energies the crystal can't form from N₂ and O₂ at 1000 K and 1 bar (−1.03 eV for N and −1.10 eV for O), so, of the growths that its competing phases allow, the one that needs the least of those gases is taken, whether or not it is the best. These energies put the crystal 4 meV per atom above its competing phases of other formulas, which is within the functional's error, so it is taken as level with them, which narrows the chemical potentials' range or fixes them.", "At a charge of +2 the defect can capture an electron from the conduction-band bottom, which frees 3.02 eV. The atoms then move, by 8.4 amu^½ Å in mass-weighted distance, and give 2.08 eV to phonons, so the emission peaks at 0.94 eV. Of that relaxation, 0.18 eV is the correction for the cell's size, mostly for the ions' polarisation beyond it. The motion and its forces are only those within the cell. By the forces that set off that motion, the phonons' mean energy is 31 meV, and so the Huang–Rhys factor is 68. That makes the band 0.59 eV wide at half its height in the cold, and 0.82 eV at 300 K. The two states' parabolas cross 0.11 eV up, which is the classical barrier to capture without light. Any error in HSE06's gap passes into these energies. This capture is at the level (+2/+1), 1.41 eV above the valence-band top and 3.02 eV below the conduction-band bottom. That isn't among the levels above, since the state at a charge of +1 misses being stable by 0.33 eV where it comes nearest. In that state, with one unpaired electron and 83% of the atoms' spin on six N and two Ge, its 2 nearest Ge (at first 1.76 Å away) move about 0.05 Å inwards. Stiff modes rule the phonons' mean energy, so the Huang–Rhys factor is a lower bound. In our tests in GaN, this method's emission peaks were 0.15 to 0.9 eV too low.", "With the Fermi level less than 0.74 eV above the valence-band top its energy is below zero, so it would form until it had pushed the Fermi level back.", "At a charge of −2, where it isn't stable, the last carriers may be the band's own, which only so small a cell holds near the defect. The level (0/−1) lies inside r²SCAN's own conduction band, and would leave the gap if it moved with that edge to HSE06's. HSE06 often makes so wide a gap too narrow, by a few tenths of an eV or, in the widest, by over 2 eV, so levels may lie further from one edge or both than is given, and one just inside the true gap may be missed. The edges' error also passes into the formation energies of charged states, and of those with a shallow or localised carrier.", "The remaining notes are on the crystal's structure and ground state.", "Only estimates put some other structures of this formula higher, so one may still be lower. They rest partly on a stored DFT result in VASP's r²SCAN, shifted by a fit to the scale of our DFT code's r²SCAN, and partly on structures that a learned potential relaxed, and DFT didn't."]}, "run_times": {"this_property": ["Our DFT code, r²SCAN single point (10 atoms, 72 k-points): 11 s on 4 vCPUs (AMD EPYC).", "Our DFT code, HSE06 single point with band energies (10 atoms, 48 k-points, bands at 2 k-points): 41 s on 16 vCPUs (AMD EPYC).", "Our DFT code, r²SCAN single point with band energies (10 atoms, 180 k-points, bands at 4 k-points): 15 s on 4 vCPUs (AMD EPYC).", "Our DFT code, r²SCAN DFPT Γ-point phonons, permittivity and Born charges with their ground state (10 atoms, 72 k-points, further k-points of its own for the field's response): 11 s on 16 vCPUs (AMD EPYC).", "pydefect, finite-size charge corrections, 16 runs: 2 to 3 s each on 4 vCPUs, summing to 42 s.", "Its runs, timed or not, include those on the perfect crystal, and any on an element, but not those behind its hull of competing phases."]}}